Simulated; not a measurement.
{"material": "amorphous SiO₂/largely crystalline HfO₂ with an oxide layer of 75% Ba and 25% Pb", "family": "dipole layers between amorphous silica and largely crystalline hafnia", "design": {"dopant": "Pb", "codopant": "Ba", "share": 75}, "added_cations_1e14_per_cm2": {"Ba": 5.44, "Pb": 1.81}, "method": "Learned potentials made this structure. NEP89 quenched the two films, and PET-MAD relaxed them, and then, with every mass set to 25 u, melted the middle of the stack at 5000 K, held it at 3200 K for 4.5 ps, cooled it to 1400 K in 9 ps and then to 100 K, and relaxed it. r²SCAN at 500 eV (PAW, Γ point, dipole correction) then relaxed it for up to 12 steps, towards 0.12 eV/Å. Atoms tagged 0 stayed where the potentials put them, and those tagged 2 moved as one body. The undoped stacks' and crystalline oxides' values were calculated beforehand in the DFT code, with the same PAW files. A threshold shift is the vacuum step of a blank, which is the same stack with a layer of HfO₂, less this stack's.", "check_against_measurements": "This method missed its check: for six elements, differences between mean shifts were 0.32 V off, where 0.25 was allowed and predicting no change gives 0.44. That supports a large change's direction, and not its size. The other quantities are unchecked. No measured shift was compared for Ba. No measured shift was compared for Pb.", "limits": "There is no silicon channel, gate metal or fixed charge, and the layer was put at the interface by hand. The potentials have no explicit long-range electrostatics. PET-MAD's energies favour large dipoles more than r²SCAN's do, so it probably exaggerates differences between layers. The slab's free faces can set its gap. The melt's height is fixed by an assumed volume for each oxide, which the added thickness mostly repeats.", "note": "This is one small glass. Its step scatters from glass to glass by 0.6 to 1.2 V, depending on the layer, so only the mean of many is a prediction. A state's shares are as the DFT code divides it among the atoms, and another division would give other shares.", "zero_of_the_shifts": "The blank only adds HfO₂ to HfO₂, which should shift nothing, yet its vacuum step lies 0.26 ± 0.05 V from that of the stack with no layer, for an unknown cause. So the zero of these shifts is unsure by about that much, and those from the blank were mostly more negative than the measured ones.", "threshold_shift_of_all_cells_V": {"mean": -1.368, "standard_error": 0.085, "cells": 128, "mean_from_the_stack_with_no_layer": -1.103}, "r2SCAN": {"vacuum_step_hafnia_less_silica_eV": -0.122, "slab_gap_eV": 3.823, "highest_filled_state_shares": {"Si": 0.03, "O": 0.94, "Hf": 0.01, "Ba": 0.02, "Pb": 0.01}, "lowest_empty_state_shares": {"Si": 0.01, "O": 0.39, "Hf": 0.1, "Ba": 0.18, "Pb": 0.32}, "threshold_shift_V": -1.9, "largest_force_left_eV_per_angstrom": 0.069, "dopants": {"Ba": {"effective_coordination_number": 5.2, "oxygen_bond_angstrom": 2.687, "share_of_its_oxygens_on_Si": 0.87, "share_of_its_oxygens_on_Hf": 0.3}, "Pb": {"effective_coordination_number": 2.68, "oxygen_bond_angstrom": 2.259, "share_of_its_oxygens_on_Si": 0.67, "share_of_its_oxygens_on_Hf": 0.5}}, "Si_O_Si_bridges": 39, "oxygens_on_one_Si": 18, "O_O_bonds": 0}, "structure_from_the_learned_potentials": {"cell_angstrom": [10.5, 10.5, 30.0], "elements": "Si O Si O Si O Si Si O O O Si O Si O O O Si O O O O Si O Si O O O O Si O O O O O O Si Si Si Si Si O O O O O Si O O O O O O O O O Si O O O Si Si O O O Si O Si O O Si Si O O Hf Hf O O Hf O Hf O O O O Hf Hf O Hf O Hf O O Hf O O O O O Hf O Hf O O O O Hf O O O O Hf O O Hf O O Hf Hf O O Hf O Hf Hf O Hf O O O Hf O O O Hf O O O O O O Hf Hf O Ba Ba Ba O Ba O Pb O O O Ba Ba O O O Pb", "tags": "0101000011111101111111011001100100101110100001111000001000010100110100101212211221211221122211122111212111112212111122111222121212212212221212221111111111111111", "positions_angstrom": [[3.743, 9.258, 7.435], [2.432, 3.16, 10.033], [0.996, 9.025, 6.593], [4.502, 3.592, 11.398], [5.669, 6.847, 7.601], [3.729, 0.395, 7.648], [1.188, 6.043, 6.274], [9.689, 3.949, 6.042], [9.412, 9.088, 12.311], [2.257, 7.196, 13.07], [5.761, 4.601, 13.411], [8.711, 1.415, 9.511], [1.249, 8.029, 10.561], [1.608, 4.292, 10.923], [6.398, 7.084, 9.026], [8.582, 7.13, 13.824], [0.304, 8.789, 17.089], [8.0, 3.66, 11.458], [0.258, 4.546, 10.041], [8.694, 0.348, 10.734], [6.789, 2.643, 11.85], [1.336, 3.874, 12.426], [3.985, 4.706, 6.395], [6.763, 9.776, 12.311], [1.293, 10.105, 17.133], [5.349, 4.508, 5.469], [6.988, 3.467, 7.303], [8.873, 4.007, 12.734], [2.505, 0.492, 12.777], [10.188, 5.199, 8.708], [9.614, 4.097, 7.67], [8.667, 0.741, 13.531], [8.946, 6.193, 8.992], [3.477, 3.138, 6.634], [2.317, 5.771, 10.925], [4.702, 2.614, 8.715], [6.615, 6.386, 17.214], [9.027, 7.518, 12.358], [3.969, 2.651, 10.19], [4.295, 1.884, 7.331], [5.478, 3.169, 12.715], [2.595, 9.152, 6.285], [4.532, 5.652, 7.645], [8.241, 4.316, 5.337], [0.747, 9.041, 8.204], [4.155, 1.112, 10.715], [1.448, 6.956, 11.742], [7.872, 7.341, 11.162], [10.359, 6.604, 12.015], [8.18, 1.117, 6.299], [0.695, 7.567, 5.926], [9.844, 1.242, 8.308], [0.072, 10.287, 6.105], [0.232, 5.026, 5.456], [1.921, 10.436, 10.25], [2.716, 5.594, 5.87], [6.854, 4.629, 6.152], [5.634, 1.477, 6.518], [7.288, 1.22, 8.71], [8.839, 2.829, 10.277], [9.772, 1.103, 6.657], [8.288, 10.304, 12.317], [5.046, 8.304, 7.098], [3.22, 8.6, 8.828], [7.267, 4.912, 10.587], [7.64, 6.334, 9.914], [6.85, 6.189, 6.661], [1.755, 9.027, 9.46], [0.929, 5.877, 7.885], [10.278, 2.436, 5.858], [3.111, 0.006, 11.408], [7.044, 1.832, 7.213], [7.867, 6.138, 16.258], [3.103, 3.043, 22.65], [2.872, 3.043, 20.517], [1.855, 6.535, 24.237], [5.958, 4.79, 24.66], [6.03, 7.924, 17.127], [2.924, 10.029, 20.515], [0.708, 4.786, 24.663], [1.855, 3.037, 24.237], [9.555, 3.039, 19.04], [8.353, 3.037, 22.651], [4.27, 1.278, 21.006], [9.549, 6.569, 18.966], [9.766, 8.285, 23.132], [7.105, 3.038, 24.237], [6.963, 4.772, 20.743], [0.335, 4.857, 18.994], [0.71, 8.286, 24.657], [4.517, 8.289, 23.132], [5.632, 10.039, 22.847], [4.236, 4.731, 20.973], [5.506, 4.694, 19.289], [1.744, 4.77, 20.571], [0.71, 1.288, 24.66], [8.352, 6.54, 22.65], [9.49, 1.318, 20.998], [6.926, 6.366, 18.851], [5.535, 8.382, 19.195], [3.151, 4.791, 24.609], [8.21, 6.486, 20.517], [0.381, 6.534, 22.847], [5.635, 5.07, 17.168], [4.268, 8.362, 20.968], [9.512, 8.238, 20.968], [5.602, 1.291, 19.443], [6.998, 8.253, 20.597], [0.383, 3.038, 22.846], [3.101, 10.037, 22.649], [6.764, 2.957, 18.92], [9.768, 4.786, 23.134], [1.589, 2.948, 18.864], [6.994, 1.296, 20.869], [0.222, 1.338, 19.319], [4.326, 10.08, 19.019], [8.402, 1.291, 24.608], [1.854, 10.036, 24.234], [8.134, 10.028, 20.523], [1.73, 1.257, 20.718], [6.799, 10.162, 18.908], [9.768, 1.288, 23.133], [5.959, 1.288, 24.662], [7.103, 6.538, 24.236], [8.157, 3.072, 20.513], [3.152, 8.288, 24.607], [2.882, 6.549, 20.481], [3.151, 1.289, 24.602], [9.507, 4.816, 20.936], [8.399, 4.789, 24.605], [4.517, 4.789, 23.133], [0.523, 4.545, 16.976], [8.402, 8.288, 24.609], [8.351, 10.039, 22.651], [0.295, 8.236, 19.239], [5.631, 3.038, 22.848], [3.102, 6.538, 22.65], [5.96, 8.29, 24.66], [4.391, 6.568, 19.151], [0.379, 10.037, 22.847], [2.513, 10.204, 16.148], [4.519, 1.288, 23.131], [7.105, 10.038, 24.238], [5.631, 6.54, 22.846], [8.503, 8.712, 15.898], [0.282, 1.618, 12.442], [4.251, 10.286, 14.475], [4.266, 2.975, 19.016], [10.471, 5.366, 14.412], [1.738, 8.344, 20.707], [1.957, 2.886, 16.715], [9.58, 10.056, 19.135], [1.644, 10.031, 18.788], [1.55, 6.606, 18.898], [4.642, 6.454, 12.172], [7.05, 3.73, 15.417], [4.056, 9.193, 11.539], [5.083, 2.103, 13.826], [0.473, 1.06, 17.161], [5.901, 9.747, 10.323]]}, "structure_after_r2SCAN": {"cell_angstrom": [10.5, 10.5, 30.0], "elements": "Si O Si O Si O Si Si O O O Si O Si O O O Si O O O O Si O Si O O O O Si O O O O O O Si Si Si Si Si O O O O O Si O O O O O O O O O Si O O O Si Si O O O Si O Si O O Si Si O O Hf Hf O O Hf O Hf O O O O Hf Hf O Hf O Hf O O Hf O O O O O Hf O Hf O O O O Hf O O O O Hf O O Hf O O Hf Hf O O Hf O Hf Hf O Hf O O O Hf O O O Hf O O O O O O Hf Hf O Ba Ba Ba O Ba O Pb O O O Ba Ba O O O Pb", "tags": "0101000011111101111111011001100100101110100001111000001000010100110100101212211221211221122211122111212111112212111122111222121212212212221212221111111111111111", "positions_angstrom": [[3.743, 9.258, 7.435], [2.437, 3.203, 9.983], [0.996, 9.025, 6.593], [4.511, 3.569, 11.382], [5.669, 6.847, 7.601], [3.729, 0.395, 7.648], [1.188, 6.043, 6.274], [9.689, 3.949, 6.042], [9.44, 9.135, 12.285], [2.258, 7.191, 13.098], [5.89, 4.383, 13.393], [8.709, 1.438, 9.492], [1.262, 8.037, 10.577], [1.635, 4.323, 10.908], [6.398, 7.084, 9.026], [8.438, 7.22, 13.739], [0.383, 7.801, 16.288], [7.997, 3.644, 11.381], [0.271, 4.576, 10.047], [8.714, 0.402, 10.732], [6.807, 2.567, 11.681], [1.403, 3.867, 12.4], [3.985, 4.706, 6.395], [6.774, 9.777, 12.251], [1.316, 9.159, 16.382], [5.349, 4.508, 5.469], [6.988, 3.467, 7.303], [8.903, 3.867, 12.655], [2.491, 0.508, 12.749], [10.188, 5.199, 8.708], [9.614, 4.097, 7.67], [8.605, 0.757, 13.521], [8.946, 6.193, 8.992], [3.477, 3.138, 6.634], [2.341, 5.796, 10.933], [4.702, 2.614, 8.715], [6.703, 5.584, 16.434], [9.025, 7.563, 12.326], [3.953, 2.66, 10.171], [4.295, 1.884, 7.331], [5.522, 3.034, 12.626], [2.595, 9.152, 6.285], [4.532, 5.652, 7.645], [8.241, 4.316, 5.337], [0.747, 9.041, 8.204], [4.119, 1.115, 10.661], [1.459, 6.964, 11.765], [7.92, 7.413, 11.088], [10.36, 6.638, 12.039], [8.18, 1.117, 6.299], [0.695, 7.567, 5.926], [9.844, 1.242, 8.308], [0.072, 10.287, 6.105], [0.232, 5.026, 5.456], [1.898, 10.453, 10.21], [2.716, 5.594, 5.87], [6.854, 4.629, 6.152], [5.634, 1.477, 6.518], [7.288, 1.22, 8.71], [8.845, 2.885, 10.162], [9.772, 1.103, 6.657], [8.293, 10.315, 12.278], [5.046, 8.304, 7.098], [3.22, 8.6, 8.828], [7.268, 4.943, 10.6], [7.643, 6.355, 9.912], [6.85, 6.189, 6.661], [1.755, 9.022, 9.463], [0.929, 5.877, 7.885], [10.278, 2.436, 5.858], [3.08, 0.032, 11.374], [7.044, 1.832, 7.213], [8.085, 5.359, 15.704], [3.106, 2.097, 21.842], [2.884, 2.091, 19.715], [1.858, 5.588, 23.428], [5.961, 3.843, 23.852], [5.994, 7.062, 16.311], [2.924, 9.082, 19.727], [0.711, 3.839, 23.855], [1.858, 2.091, 23.428], [9.535, 2.056, 18.252], [8.356, 2.09, 21.842], [4.261, 0.351, 20.198], [9.55, 5.612, 18.212], [9.769, 7.339, 22.324], [7.108, 2.091, 23.429], [6.971, 3.844, 19.857], [0.293, 3.878, 18.307], [0.713, 7.339, 23.848], [4.52, 7.343, 22.324], [5.635, 9.092, 22.039], [4.237, 3.793, 20.146], [5.51, 3.763, 18.423], [1.734, 3.803, 19.81], [0.713, 0.341, 23.851], [8.355, 5.594, 21.842], [9.482, 0.341, 20.183], [6.893, 5.624, 18.104], [5.524, 7.418, 18.423], [3.154, 3.844, 23.8], [8.191, 5.582, 19.726], [0.384, 5.587, 22.039], [5.786, 4.222, 16.413], [4.26, 7.398, 20.156], [9.513, 7.314, 20.162], [5.587, 0.356, 18.642], [6.977, 7.374, 19.854], [0.386, 2.091, 22.038], [3.104, 9.09, 21.84], [6.773, 1.99, 18.083], [9.77, 3.839, 22.325], [1.571, 1.983, 18.073], [6.973, 0.349, 20.064], [0.228, 0.373, 18.544], [4.326, 9.149, 18.239], [8.405, 0.344, 23.8], [1.856, 9.089, 23.425], [8.124, 9.095, 19.734], [1.727, 0.307, 19.939], [6.819, 9.243, 18.045], [9.77, 0.342, 22.324], [5.962, 0.341, 23.854], [7.106, 5.592, 23.427], [8.135, 2.121, 19.706], [3.155, 7.341, 23.799], [2.891, 5.58, 19.68], [3.154, 0.343, 23.793], [9.495, 3.853, 20.125], [8.402, 3.842, 23.797], [4.52, 3.842, 22.325], [0.367, 3.567, 16.263], [8.405, 7.342, 23.8], [8.354, 9.093, 21.843], [0.314, 7.259, 18.471], [5.634, 2.092, 22.04], [3.105, 5.592, 21.842], [5.963, 7.344, 23.851], [4.361, 5.623, 18.323], [0.382, 9.09, 22.038], [2.618, 9.376, 15.552], [4.522, 0.341, 22.323], [7.108, 9.092, 23.429], [5.634, 5.593, 22.037], [8.363, 8.672, 15.813], [0.286, 1.681, 12.384], [4.469, 10.011, 14.149], [4.269, 2.041, 18.194], [10.474, 5.534, 14.576], [1.744, 7.376, 19.91], [1.822, 1.97, 15.879], [9.531, 9.073, 18.287], [1.597, 9.095, 18.045], [1.539, 5.618, 18.096], [4.625, 6.259, 12.513], [7.61, 2.886, 14.955], [4.035, 9.223, 11.509], [5.154, 1.847, 13.609], [0.37, 0.043, 16.374], [5.866, 9.725, 10.278]]}, "run_times": ["melt and quench of 2 cells with the learned potential PET-MAD, 64 runs (160 atoms): 2,989 to 5,808 s each on 4 vCPUs (AMD EPYC, Intel Xeon).", "r²SCAN relaxation, 128 runs (160 atoms): 133 to 1,210 s each on 16 vCPUs (AMD EPYC, Intel Xeon).", "HSE06 single point, 4 runs (160 atoms): 426 to 1,100 s each on 16 vCPUs (AMD EPYC, Intel Xeon)."]}